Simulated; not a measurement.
{"formula": "BaAl2Ti2O8", "space_group": "P-3", "property": "spin–orbit splittings at the band edges", "method": {"name": "r²SCAN with spin–orbit coupling", "program": "dft", "known_error": "In our tests on 11 semiconductors with no atom heavier than tellurium, r²SCAN's split-off energies were typically 5% under the measured ones (in Carrier and Wei, arXiv:cond-mat/0403409), while its gaps are usually too narrow, and its spin splittings have had only one test against measurement (Sakano et al., arXiv:1205.3005)."}, "notes": ["The bands, and so the gap, were made self-consistent with spin–orbit coupling, with no atom moved.", "The crystal has an inversion, which with time reversal keeps every level twofold, so no band's spins are split.", "The remaining notes are on the crystal's structure and ground state.", "In a wide-gap oxide of Ti, V, Nb, Ta, Mo or W, the gap in r²SCAN is typically 0 to 15% below the measured edge of absorption, by our tests."], "structure": {"cell": {"a": 5.543, "c": 7.996}, "sites": [["Ba", "1a", 0, 0, 0], ["Al", "2d", "1/3", "2/3", 0.2791], ["Ti", "2d", "1/3", "2/3", 0.716], ["O", "2d", "1/3", "2/3", 0.4961], ["O", "6g", 0.0062, 0.4122, 0.2012]], "relaxed_in": "r²SCAN", "starting_structure": "a calculated one, made by putting other elements into a structure from the Materials Project or the Crystallography Open Database and relaxing it with the learned potential PET-OMat"}, "values": {"r²SCAN_gap_without_the_coupling_eV": 5.29, "r²SCAN_gap_with_the_coupling_eV": 5.29, "valence_top_at": "L", "conduction_bottom_at": "L", "valence_spin_splitting_meV": 0, "valence_spin_splitting_coefficient_α_eV_Å": 0, "conduction_spin_splitting_meV": 0, "conduction_spin_splitting_coefficient_α_eV_Å": 0}, "ground_state": {"method": "r²SCAN", "program": "dft", "energy_above_hull_meV_per_atom": 60, "magnetic_order": "none"}, "notes_on_the_results": {"notes": ["Without the coupling, neither edge is a threefold level that lies clear of the other bands, so no split-off energy is given."]}, "run_times": {"this_property": ["r²SCAN+SOC single point with band energies (13 atoms, 48 k-points, with a search for the band edges over many further k-points): 8 s on 16 vCPUs (AMD EPYC)."]}}